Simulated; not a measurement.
{"formula": "RbZnInAs2", "space_group": "C2/m", "property": "effective masses", "method": {"name": "r²SCAN+rVV10 without spin–orbit coupling or phonons, as the bare bands' conductivity masses, averaged over each edge's carriers at 300 K", "program": "The DFT code and BoltzTraP2 26.3.1", "known_error": "In our tests against HSE06 with spin–orbit coupling, r²SCAN's mean masses were 8% off for the electrons of 12 semiconductors and 13% off for the holes of nine, which were mostly too light."}, "notes": ["A carrier's mass is the harmonic mean over directions.", "The distance to the next band is the least at one k-point, among the states within 0.1 eV of the edge.", "Coordinates of k are in the reciprocal axes of the conventional cell."], "caution": "The crystal's structure or ground state is in some doubt; see the notes after the results.", "values": {"electron_mass_mₑ": 0.23, "electron_masses_by_direction_mₑ": {"along b": 0.13, "at 10° from the normal to the bc plane": 0.28, "at 10° from c": 0.57}, "electron_density_of_states_mass_mₑ": 0.29, "effective_density_of_conduction_states_at_300_K_per_cm3": 3.9e+18, "conduction_bottom_at": "Γ", "distance_to_the_next_conduction_band_eV": 0.25, "hole_mass_mₑ": 0.54, "hole_masses_by_direction_mₑ": {"along b": 0.2, "along a": 2.7, "normal to the ab plane": 13}, "hole_density_of_states_mass_mₑ": 1.6, "effective_density_of_valence_states_at_300_K_per_cm3": 5.2e+19, "valence_top_at": "zone-boundary point k = (0, 0, 0.5)", "distance_to_the_next_valence_band_eV": 0.14}, "structure": {"cell": {"a": 13.654, "b": 4.273, "c": 9.896, "beta": 98.23}, "sites": [["Rb", "4i", 0.1593, 0, 0.1671], ["Zn", "4i", 0.1755, 0, 0.5756], ["In", "4i", 0.4542, 0, 0.3122], ["As", "4i", 0.1261, 0, 0.814], ["As", "4i", 0.3634, 0, 0.5578]], "relaxed_in": "r²SCAN+rVV10", "starting_structure": "a calculated one from the Alexandria database"}, "ground_state": {"method": "r²SCAN+rVV10", "program": "dft", "energy_above_hull_meV_per_atom": 26, "magnetic_order": "none"}, "notes_on_the_results": {"notes": ["The remaining notes are on the crystal's structure and ground state.", "At its size, the gap in r²SCAN+rVV10 is typically 20 to 40% too narrow, by our tests, and can be under half the real one."]}, "run_times": {"this_property": ["r²SCAN+rVV10 single point with band energies, 6 runs (10 atoms, 96 k-points): from 6 s (bands at 148 k-points) to 31 s (bands at 320 k-points) on 16 vCPUs, summing to 1.8 min.", "BoltzTraP2, band interpolation and Boltzmann transport (10 atoms, 4 bands, 629 irreducible k-points): 28 s on 4 vCPUs (AMD EPYC).", "Together these used 31 vCPU-minutes."]}}